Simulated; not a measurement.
{"formula": "Ca6Zn16N", "space_group": "Im-3m", "property": "orbital make-up of the electronic states", "method": {"name": "r²SCAN, with Löwdin's projections of the states", "program": "our DFT code", "known_error": "In our tests on 61 crystals, our DFT code and VASP agreed within 0.05 eV on a centre and 1 point on a share nine times in ten, but another choice of orbitals often changes a share by 10 to 60% of itself, and typically moves a centre by 0.1 eV, or by 0.3 for an early metal's d and 0.7 for a metal's p."}, "notes": ["Our DFT code projects the states on free atoms' orbitals, made orthogonal by Löwdin's method, and our own script averages over energy, so counts and shares are approximate.", "A shell's centre is the mean energy of the middle 80% of its filled states, over all its element's atoms, and its marks are the means around their 10% and 90% points. Its count includes its share of the bonds, so a formally empty shell has one too.", "What a shell has below the lowest energy that is counted, as in the 2s bands of N, O and F, is left out, so its count can be short.", "In our tests against measurement (in arXiv:1505.05245 and arXiv:2007.11150), r²SCAN put the d states of Zn and Cd 1.6 to 3.2 eV too high.", "Energies are from the Fermi level, and states are counted down to −12 eV, or −17 for Zn 3d. A shell may have gaps between its marks, so its centre is a mean and needn't be a level. Weight in a distant band can pull a mark far out, and the centre too.", "Densities of states are of both spins, and are converged to about 5%, except beside narrow peaks and in dips. Those at the Fermi level are averaged over about 0.1 eV, so beside a steep edge they take in its tail.", "The empty d shell of Ca is projected on for the shares, and not for the counts.", "The d shell of Ca is wide enough to take in part of the neighbours' states, so its weight at the Fermi level can be too high."], "caution": "Some of these results are doubtful; see the notes after them.", "structure": {"cell": {"a": 9.352}, "sites": [["Ca", "12e", 0.2561, 0, 0], ["Zn", "8c", 0.25, 0.25, 0.25], ["Zn", "24h", 0, 0.3377, 0.3377], ["N", "2a", 0, 0, 0]], "relaxed_in": "r²SCAN", "starting_structure": "a guess, made by putting other elements into another crystal's structure, and relaxing or resizing it with learned potentials"}, "values": {"filled_shells": {"Zn 3d": {"electrons_per_atom": 10.0, "centre_eV": -7.56, "lower_mark_eV": -8.1, "upper_mark_eV": -7.1}, "N 2p": {"electrons_per_atom": 4.9, "centre_eV": -2.41, "lower_mark_eV": -2.9, "upper_mark_eV": -1.5}}, "states_at_the_fermi_level_per_eV_per_atom": 0.58, "mean_states_per_eV_per_atom_in_ranges_from_the_fermi_level": {"−1.5 to 0 eV": 0.36, "−0.3 to 0 eV": 0.46, "0 to 0.3 eV": 0.39, "0 to 1.5 eV": 0.34}, "shares_at_the_fermi_level_percent": {"Ca 3d": 38, "Zn 3d": 1, "N 2p": 1, "the rest": 60}, "states_at_the_fermi_level_per_eV_per_atom_of_its_element": {"Ca 3d": 0.84, "Zn 3d": 0.011, "N 2p": 0.16}}, "ground_state": {"method": "r²SCAN", "program": "our DFT code", "energy_above_hull_meV_per_atom": 11, "magnetic_order": "none"}, "notes_on_the_results": {"notes": ["Within 1.5 eV of the Fermi level the density of states, per eV and atom and averaged over about 0.1 eV, is highest (0.58) at the Fermi level. It stays above half of that from −0.33 to +0.62 eV. Within 1.5 eV of the Fermi level it is lowest (0.23) at −0.45 eV.", "The rest of the states lies in shells that aren't named, such as most elements' outer s, or in no orbital, as between the atoms. At the Fermi level it is so large that the named shells are a poor description. Most metals' empty p shells aren't projected on, so their neighbours' counts and shares take in part of that weight."]}, "run_times": {"this_property": ["Our DFT code, r²SCAN single point with density of states, 2 runs (23 atoms, 6×6×6 k-mesh, 10×10×10 k-mesh for the density of states): 33 to 39 s each on 16 vCPUs.", "Of these, the runs added for the analysis of the shells (methods run: r²SCAN) used 10 vCPU-minutes.", "Of these, the runs added for the analysis of the Fermi level (methods run: r²SCAN) used 8.8 vCPU-minutes.", "A calculation may also rest on runs that weren't added for it."]}}